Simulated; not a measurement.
{"formula": "MnNiZn6", "space_group": "P4/mmm", "property": "magnetic ground state among collinear orders", "method": {"name": "r²SCAN", "program": "dft", "known_error": "On metals of V to Ni other than oxides and halides in our tests, it told rightly whether a magnet has a net moment or is an antiferromagnet in 82 of 96, made strong magnets' net moments 14% too large on average, and gave moments to 13 of 22 that have no magnetic order. Its competing phases and elements may have used any of our builds. Put on one zero, their energies agreed within 0.13 meV per atom in nine of ten, but about one magnetic run in fifty ended in another state."}, "notes": ["The moments are spins alone, and a site's is that within a sphere whose radius is about 0.4 of its atom's shortest bond.", "Plain r²SCAN's moments in the antiferromagnetic metals that we tested were about right where the measured ones are large, but 1 to 2 μB too high where those are about 2 μB or less. Plain r²SCAN also gives moments, small or large, to many metals that have no magnetic order."], "caution": "Some of these results are doubtful; see the notes after them.", "values": {"magnetic_order": "antiferromagnetic", "kind_of_order_is_decided_in_this_method": true, "net_moment_μB_per_formula_unit": 0.0, "site_moments_μB": {"Mn": [3.58, -3.58]}, "list_of_orders": [{"order": "the ground state's order (spins opposed in all of the Mn–Mn pairs at 3.70 Å and all at 5.34 Å)", "energy_meV_per_magnetic_atom": -13.7}, {"order": "parallel spins", "energy_meV_per_magnetic_atom": 0}, {"order": "spins opposed in all of the Mn–Mn pairs at 3.70 Å and none at 5.34 Å", "energy_meV_per_magnetic_atom": 47}, {"order": "spins opposed in all of the Mn–Mn pairs at 3.70 Å and half at 5.34 Å", "energy_meV_per_magnetic_atom": 47}]}, "structure": {"cell": {"a": 5.32, "c": 3.734}, "sites": [["Mn", "1a", 0, 0, 0], ["Ni", "1c", 0.5, 0.5, 0], ["Zn", "2f", 0, 0.5, 0], ["Zn", "4k", 0.2564, 0.2564, 0.5]], "relaxed_in": "r²SCAN", "starting_structure": "a calculated one from the Alexandria database"}, "ground_state": {"method": "r²SCAN", "program": "dft", "energy_above_hull_meV_per_atom": 27}, "notes_on_the_results": {"notes": ["By their coarse meshes of k-points, the list's energies can be several meV off.", "Spins are opposed in all of the Mn–Mn pairs at 3.73 Å and in all at 5.32 Å. The spins form alternating (111) layers, 2.7 Å apart.", "This is the lowest state found from eight collinear starts. The list's distances and energies, per Mn, are from rougher runs with fewer k-points, on the structure relaxed from parallel spins. With the two compared states relaxed and with the full k-points, this state lies 21 meV per Mn below parallel spins. The list leaves out further states, from +54 up."]}}